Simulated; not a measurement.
{"series": "Wet etching by water, with 3 further water molecules: Si–H, with F or GeH₃ on the centre", "what_changes": "the number of GeH₃ groups on the centre", "about": "These values are gathered from the members' own records, and the series may have further members that aren't given here. A pair of members is compared in the methods that have both. The methods disagree on it if two put it in opposite orders, each by more than any stated margin, and it's otherwise too close to tell if one is within that margin. Signs are counted likewise. A percentage is null where the mean size is within the margin. Agreement between methods doesn't show that they're right.", "quantities": [{"quantity": "the free-energy barrier at 25 °C, in kJ/mol, as the largest rise from the separate reactants, their complex or an intermediate", "methods_and_checks": ["Each cluster is a free molecule, whose name gives the bond that breaks after a dash, or as atoms 1 and 2 of its SMILES, and one step's rate isn't a film's etch rate. The functionals' values are def2-TZVPD single points by PySCF 2.15.1, in SMD water unless another continuum is named, on B3LYP-D4's structures, which a learned potential proposed, and with B3LYP-D4's vibrations. Any CCSD(T) is Psi4 1.11's DLPNO, with MP2's correction to the basis limit and ωB97M-V's solvation. The separate reactants are the cluster alone, and the etchant with its waters, each at 1 mol/L but for water, which is pure. Every method's barrier is along the path whose top is the lowest found by ωB97M-V, though it may start from a minimum beside that path, and every method's highest free energy is on that same path, which needn't be the lowest by the other methods. These calculations missed their check against measurements. ωB97M-V's barriers are 13 kJ/mol (17%) off on average for molecules in water, and order 49 of 53 clearly different pairs rightly, but its differences are about as far off as the measured ones are large. Against films' etch rates it's 27 kJ/mol (30%) off for Si, Ge and their compounds, and 44 (54%) too low for metals' oxides. It orders only 24 of 35 clear pairs of films rightly, and wrongly makes nitride faster than silica in dilute HF, and Ge slower than Si in H₂O₂."], "members": [{"member": "SiF₃–H", "note": "Associative.", "ωB97M-V": 64.2, "PBE0-D3(BJ)": 54.6, "r²SCAN-D4": 40.9, "LC-ωPBE-D3(BJ)": 61.9, "CCSD(T)": 74.6, "ωB97M-V in C-PCM": 70.5}, {"member": "Si(GeH₃)F₂–H", "note": "Associative.", "ωB97M-V": 66.6, "PBE0-D3(BJ)": 56.5, "r²SCAN-D4": 41.2, "LC-ωPBE-D3(BJ)": 66.9, "CCSD(T)": 76.7, "ωB97M-V in C-PCM": 73.0}, {"member": "Si(GeH₃)₂F–H", "note": "Associative.", "ωB97M-V": 79.6, "PBE0-D3(BJ)": 68.0, "r²SCAN-D4": 59.2, "LC-ωPBE-D3(BJ)": 77.7, "ωB97M-V in C-PCM": 84.2}, {"member": "Si(GeH₃)₃–H", "note": "Associative.", "ωB97M-V": 144.3, "PBE0-D3(BJ)": 130.5, "r²SCAN-D4": 119.6, "LC-ωPBE-D3(BJ)": 145.9, "ωB97M-V in C-PCM": 151.4}], "agreement": {"margin": 4.0, "all methods": {"on_each_member's_sign": {"agree": 4, "disagree": 0}, "on_each_pair's_order": {"agree": 5, "disagree": 0, "too_close_to_tell": 1}}, "PBE0-D3(BJ) against ωB97M-V": {"on_each_member's_sign": {"agree": 4, "disagree": 0}, "on_each_pair's_order": {"agree": 5, "disagree": 0, "too_close_to_tell": 1}, "mean_difference": -11.3, "mean_absolute_difference_as_percent_of_the_mean_size": 12.7, "mean_absolute_difference_in_changes_between_members_as_percent_of_their_mean_size": 5.6}, "r²SCAN-D4 against ωB97M-V": {"on_each_member's_sign": {"agree": 4, "disagree": 0}, "on_each_pair's_order": {"agree": 5, "disagree": 0, "too_close_to_tell": 1}, "mean_difference": -23.5, "mean_absolute_difference_as_percent_of_the_mean_size": 26.4, "mean_absolute_difference_in_changes_between_members_as_percent_of_their_mean_size": 6.5}, "LC-ωPBE-D3(BJ) against ωB97M-V": {"on_each_member's_sign": {"agree": 4, "disagree": 0}, "on_each_pair's_order": {"agree": 5, "disagree": 0, "too_close_to_tell": 1}, "mean_difference": -0.575, "mean_absolute_difference_as_percent_of_the_mean_size": 1.7, "mean_absolute_difference_in_changes_between_members_as_percent_of_their_mean_size": 5.5}, "ωB97M-V in C-PCM against ωB97M-V": {"on_each_member's_sign": {"agree": 4, "disagree": 0}, "on_each_pair's_order": {"agree": 5, "disagree": 0, "too_close_to_tell": 1}, "mean_difference": 6.1, "mean_absolute_difference_as_percent_of_the_mean_size": 6.9, "mean_absolute_difference_in_changes_between_members_as_percent_of_their_mean_size": 3.0}, "CCSD(T) against ωB97M-V": {"on_each_member's_sign": {"agree": 2, "disagree": 0}, "on_each_pair's_order": {"agree": 0, "disagree": 0, "too_close_to_tell": 1}, "mean_difference": 10.2, "mean_absolute_difference_as_percent_of_the_mean_size": 15.7, "mean_absolute_difference_in_changes_between_members_as_percent_of_their_mean_size": null}}}, {"quantity": "the path's highest free energy above the separate reactants at 25 °C, in kJ/mol", "methods_and_checks": ["Each cluster is a free molecule, whose name gives the bond that breaks after a dash, or as atoms 1 and 2 of its SMILES, and one step's rate isn't a film's etch rate. The functionals' values are def2-TZVPD single points by PySCF 2.15.1, in SMD water unless another continuum is named, on B3LYP-D4's structures, which a learned potential proposed, and with B3LYP-D4's vibrations. Any CCSD(T) is Psi4 1.11's DLPNO, with MP2's correction to the basis limit and ωB97M-V's solvation. The separate reactants are the cluster alone, and the etchant with its waters, each at 1 mol/L but for water, which is pure. Every method's barrier is along the path whose top is the lowest found by ωB97M-V, though it may start from a minimum beside that path, and every method's highest free energy is on that same path, which needn't be the lowest by the other methods. These calculations missed their check against measurements. ωB97M-V's barriers are 13 kJ/mol (17%) off on average for molecules in water, and order 49 of 53 clearly different pairs rightly, but its differences are about as far off as the measured ones are large. Against films' etch rates it's 27 kJ/mol (30%) off for Si, Ge and their compounds, and 44 (54%) too low for metals' oxides. It orders only 24 of 35 clear pairs of films rightly, and wrongly makes nitride faster than silica in dilute HF, and Ge slower than Si in H₂O₂."], "members": [{"member": "SiF₃–H", "ωB97M-V": 64.2, "PBE0-D3(BJ)": 54.6, "r²SCAN-D4": 40.9, "LC-ωPBE-D3(BJ)": 61.9, "CCSD(T)": 74.6, "ωB97M-V in C-PCM": 70.5}, {"member": "Si(GeH₃)F₂–H", "ωB97M-V": 66.6, "PBE0-D3(BJ)": 56.5, "r²SCAN-D4": 41.2, "LC-ωPBE-D3(BJ)": 66.9, "CCSD(T)": 76.7, "ωB97M-V in C-PCM": 73.0}, {"member": "Si(GeH₃)₂F–H", "ωB97M-V": 79.6, "PBE0-D3(BJ)": 68.0, "r²SCAN-D4": 59.2, "LC-ωPBE-D3(BJ)": 77.7, "ωB97M-V in C-PCM": 84.2}, {"member": "Si(GeH₃)₃–H", "ωB97M-V": 144.3, "PBE0-D3(BJ)": 130.5, "r²SCAN-D4": 119.6, "LC-ωPBE-D3(BJ)": 145.9, "ωB97M-V in C-PCM": 151.4}], "agreement": {"margin": 4.0, "all methods": {"on_each_member's_sign": {"agree": 4, "disagree": 0}, "on_each_pair's_order": {"agree": 5, "disagree": 0, "too_close_to_tell": 1}}, "PBE0-D3(BJ) against ωB97M-V": {"on_each_member's_sign": {"agree": 4, "disagree": 0}, "on_each_pair's_order": {"agree": 5, "disagree": 0, "too_close_to_tell": 1}, "mean_difference": -11.3, "mean_absolute_difference_as_percent_of_the_mean_size": 12.7, "mean_absolute_difference_in_changes_between_members_as_percent_of_their_mean_size": 5.6}, "r²SCAN-D4 against ωB97M-V": {"on_each_member's_sign": {"agree": 4, "disagree": 0}, "on_each_pair's_order": {"agree": 5, "disagree": 0, "too_close_to_tell": 1}, "mean_difference": -23.5, "mean_absolute_difference_as_percent_of_the_mean_size": 26.4, "mean_absolute_difference_in_changes_between_members_as_percent_of_their_mean_size": 6.5}, "LC-ωPBE-D3(BJ) against ωB97M-V": {"on_each_member's_sign": {"agree": 4, "disagree": 0}, "on_each_pair's_order": {"agree": 5, "disagree": 0, "too_close_to_tell": 1}, "mean_difference": -0.575, "mean_absolute_difference_as_percent_of_the_mean_size": 1.7, "mean_absolute_difference_in_changes_between_members_as_percent_of_their_mean_size": 5.5}, "ωB97M-V in C-PCM against ωB97M-V": {"on_each_member's_sign": {"agree": 4, "disagree": 0}, "on_each_pair's_order": {"agree": 5, "disagree": 0, "too_close_to_tell": 1}, "mean_difference": 6.1, "mean_absolute_difference_as_percent_of_the_mean_size": 6.9, "mean_absolute_difference_in_changes_between_members_as_percent_of_their_mean_size": 3.0}, "CCSD(T) against ωB97M-V": {"on_each_member's_sign": {"agree": 2, "disagree": 0}, "on_each_pair's_order": {"agree": 0, "disagree": 0, "too_close_to_tell": 1}, "mean_difference": 10.2, "mean_absolute_difference_as_percent_of_the_mean_size": 15.7, "mean_absolute_difference_in_changes_between_members_as_percent_of_their_mean_size": null}}}, {"quantity": "the free energy of the whole reaction with the neutral reagent, between separate molecules with no explicit water at 25 °C, in kJ/mol", "methods_and_checks": ["Each cluster is a free molecule, whose name gives the bond that breaks after a dash, or as atoms 1 and 2 of its SMILES, and one step's rate isn't a film's etch rate. The functionals' values are def2-TZVPD single points by PySCF 2.15.1, in SMD water unless another continuum is named, on B3LYP-D4's structures, which a learned potential proposed, and with B3LYP-D4's vibrations. Any CCSD(T) is Psi4 1.11's DLPNO, with MP2's correction to the basis limit and ωB97M-V's solvation. The separate reactants are the cluster alone, and the etchant with its waters, each at 1 mol/L but for water, which is pure.", "Against eight measured equilibria, ωB97M-V's net reactions are 28 kJ/mol (109%) too favourable for the four in which HF replaces a borate's OH, and 6 (47%) off on average for the rest."], "members": [{"member": "SiF₃–H", "ωB97M-V": -84.9, "PBE0-D3(BJ)": -79.1, "r²SCAN-D4": -93.1, "LC-ωPBE-D3(BJ)": -80.9, "CCSD(T)": -85.4, "ωB97M-V in C-PCM": -92.8}, {"member": "Si(GeH₃)F₂–H", "ωB97M-V": -95.1, "PBE0-D3(BJ)": -87.2, "r²SCAN-D4": -100.0, "LC-ωPBE-D3(BJ)": -90.8, "CCSD(T)": -93.3, "ωB97M-V in C-PCM": -102.7}, {"member": "Si(GeH₃)₂F–H", "ωB97M-V": -77.1, "PBE0-D3(BJ)": -69.0, "r²SCAN-D4": -81.7, "LC-ωPBE-D3(BJ)": -72.7, "CCSD(T)": -74.9, "ωB97M-V in C-PCM": -84.8}, {"member": "Si(GeH₃)₃–H", "ωB97M-V": -39.4, "PBE0-D3(BJ)": -31.9, "r²SCAN-D4": -43.9, "LC-ωPBE-D3(BJ)": -35.0, "CCSD(T)": -37.6, "ωB97M-V in C-PCM": -46.9}], "agreement": {"margin": 4.0, "all methods": {"on_each_member's_sign": {"agree": 4, "disagree": 0}, "on_each_pair's_order": {"agree": 6, "disagree": 0}}, "PBE0-D3(BJ) against ωB97M-V": {"on_each_member's_sign": {"agree": 4, "disagree": 0}, "on_each_pair's_order": {"agree": 6, "disagree": 0}, "mean_difference": 7.32, "mean_absolute_difference_as_percent_of_the_mean_size": 9.9, "mean_absolute_difference_in_changes_between_members_as_percent_of_their_mean_size": 4.2}, "r²SCAN-D4 against ωB97M-V": {"on_each_member's_sign": {"agree": 4, "disagree": 0}, "on_each_pair's_order": {"agree": 6, "disagree": 0}, "mean_difference": -5.55, "mean_absolute_difference_as_percent_of_the_mean_size": 7.5, "mean_absolute_difference_in_changes_between_members_as_percent_of_their_mean_size": 6.5}, "LC-ωPBE-D3(BJ) against ωB97M-V": {"on_each_member's_sign": {"agree": 4, "disagree": 0}, "on_each_pair's_order": {"agree": 6, "disagree": 0}, "mean_difference": 4.27, "mean_absolute_difference_as_percent_of_the_mean_size": 5.8, "mean_absolute_difference_in_changes_between_members_as_percent_of_their_mean_size": 0.7}, "CCSD(T) against ωB97M-V": {"on_each_member's_sign": {"agree": 4, "disagree": 0}, "on_each_pair's_order": {"agree": 6, "disagree": 0}, "mean_difference": 1.32, "mean_absolute_difference_as_percent_of_the_mean_size": 2.1, "mean_absolute_difference_in_changes_between_members_as_percent_of_their_mean_size": 4.6}, "ωB97M-V in C-PCM against ωB97M-V": {"on_each_member's_sign": {"agree": 4, "disagree": 0}, "on_each_pair's_order": {"agree": 6, "disagree": 0}, "mean_difference": -7.68, "mean_absolute_difference_as_percent_of_the_mean_size": 10.4, "mean_absolute_difference_in_changes_between_members_as_percent_of_their_mean_size": 0.7}}}]}